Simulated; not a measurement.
{"formula": "EuPtIn", "space_group": "Pnma", "property": "Mössbauer parameters", "of": {"nucleus": "151Eu"}, "method": {"name": "r²SCAN", "program": "our DFT code", "known_error": "In our tests its isomer shifts missed 26 measured ones by 1.3 mm/s on average, of a range of 14."}, "notes": ["The parameters are for atoms at rest. Velocities are for the γ ray of 21.54 keV. The coupling is eQVzz, for the ground level's tabulated quadrupole moment Q of +903 mb (Stone, IAEA, INDC(NDS)-0833, 2021).", "The isomer shift is against EuF₃, from the density at the nucleus by a straight line that is fitted to the measured shifts of 26 sites. It spreads the shifts of Eu(II) about half as widely again as they are measured. For Eu(III) it has held only in oxides and a fluoride. Beside Cl and Br, r²SCAN left that ion partly divalent, and its shift 4 mm/s too low. We haven't compared this nucleus's calculated couplings with measured ones.", "Spin–orbit coupling is left out, which can move the gradients at and beside Eu, Pt and In. In our tests it moved some heavy elements' by next to nothing, and Bi's in Bi₂Se₃ by over half.", "The gradients are those of the magnetic state, whose order, uneven filling of the orbitals or slight distortion can give a site a gradient or an asymmetry that the structure's symmetry forbids.", "In a metal, Eu that is really trivalent or of intermediate valence can come out too nearly divalent, with a shift that is several mm/s too low.", "The remaining notes are on the crystal's structure and ground state.", "r²SCAN puts Eu's filled 4f levels too high, which narrows the gap of a compound of divalent Eu or closes it, and its volume can be 5% too small.", "r²SCAN can choose the wrong magnetic order in a metal."], "caution": "The crystal's structure or ground state is in some doubt; see the notes after the results.", "values": {"sites": {"Eu": {"isomer_shift_mm_per_s": -6.4, "quadrupole_coupling_mm_per_s": 8.74, "Vzz_1e21_V_per_m2": 6.95, "asymmetry": 0.05, "Vzz_axis": "at 14° to its shortest bond (to Pt)"}}}, "structure": {"cell": {"a": 7.395, "b": 4.48, "c": 8.457}, "sites": [["Eu", "4c", 0.0339, 0.25, 0.1788], ["Pt", "4c", 0.2683, 0.25, 0.878], ["In", "4c", 0.1461, 0.25, 0.5644]], "relaxed_in": "r²SCAN", "starting_structure": "a calculated one from the Materials Project"}, "ground_state": {"method": "r²SCAN", "program": "our DFT code", "energy_above_hull_meV_per_atom": 0, "magnetic_order": "antiferromagnetic", "kind_of_order_is_decided_in_this_method": false}, "repeats": [{"of": "a Mössbauer calculation", "report": ["The quadrupole splitting couldn't be repeated, since that run stopped without a result.", "The isomer shift couldn't be repeated, since that run stopped without a result."], "run_times": {"this_calculation": ["ABINIT, r²SCAN electron densities at the nuclei with their ground state, unfinished (24 atoms, 72 k-points, spin-polarised): 16 h on 16 vCPUs (AMD EPYC)."]}}], "notes_on_the_results": {"notes": ["No hyperfine field is given, since in our tests at Eu and Gd its contact part was 3 to 8 times the whole measured field.", "The remaining notes are on the crystal's structure and ground state.", "The magnetic order is undecided, since the lowest states are too close to rank with confidence.", "Spin–orbit coupling takes the ground state's density of states at the Fermi level from 0.86 to 1.07 per eV per atom. So large a change may come from a sharp peak, and is then unreliable."]}}